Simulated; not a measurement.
{"formula": "BaFe2C2", "space_group": "I4/mmm", "property": "magnetocrystalline anisotropy and orbital moments", "method": {"name": "r²SCAN with spin–orbit coupling, in the projected form, by second variation, summed by tetrahedra", "program": "dft", "known_error": "On 20 ferromagnetic metals in our tests, given their measured structures and orders, it had the measured easy direction for 16 and the anisotropy constant within a factor of two for 10, but another order can reverse its sign. r²SCAN has no unique form for spins that can tilt. On 60 random magnets with small cells, in the DFT code but with smearing, older PAW data and coarser k-meshes, the spin–orbit part in its multicollinear form, which we trust less, differed from the projected form's by a median of 21%, and had the other sign for 6. In the projected form, second variation came within 10% of self-consistent runs for 56 of the 58 of those that had both."}, "notes": ["In the calculated order, spins are opposed in all of the Fe–Fe pairs at 2.51 Å and in none at 3.55 Å. The real crystal's pattern can be another.", "The anisotropy is for 0 K, and includes the dipolar energy. We haven't tested the orbital moments against measurements.", "The remaining notes are on the crystal's structure and ground state.", "r²SCAN puts the magnetic metals Cr, Fe and Co too low in energy beside many of their compounds, so one that has been made can seem unstable, most of all where that element is among its competing phases.", "r²SCAN can give a metal moments that are too large, or that the real one lacks, and can choose the wrong order."], "structure": {"cell": {"a": 3.548, "c": 11.241}, "sites": [["Ba", "2a", 0, 0, 0], ["Fe", "4d", 0, 0.5, 0.25], ["C", "4e", 0, 0, 0.3182]], "relaxed_in": "r²SCAN", "starting_structure": "a calculated one, made by putting other elements into a structure from the Materials Project or the Crystallography Open Database and relaxing it with the learned potential PET-OMat"}, "values": {"anisotropy_constant_MJ_per_m3": 1.51, "anisotropy_energy_meV_per_magnetic_atom": 0.33, "easy_axis": "c", "direction_is_clear_of_the_k_point_error": true, "orbital_moments_μB": {"spins along c": {"Fe": 0.017}, "spins along a": {"Fe": 0.041}}}, "ground_state": {"method": "r²SCAN", "program": "dft", "energy_above_hull_meV_per_atom": 161, "magnetic_order": "antiferromagnetic"}, "notes_on_the_results": {"notes": ["Spin–orbit coupling is added to the collinear state by second variation. In r²SCAN the spin moments within atomic spheres are Fe ±1.55 μB.", "The easy axis is c. Spins at right angles to it, along a, cost 0.333 meV per magnetic atom more, so K = 1.51 MJ/m³, to within about 0.12 from the k-points and how they are summed.", "In meV per magnetic atom, the energy along a less that along c is made of +0.264 from spin–orbit coupling in second variation with smearing, +0.053 from removing the smearing and +0.016 from the dipolar fields between the atoms (without a sample's shape). Half the change in each element's spin–orbit energy is Ba +0.071, Fe +0.184, C +0.001. That splits what two elements cause together equally between them, and would add up to the first part if second order were exact.", "Orbital moments are means over a site's atoms, projected on orthogonalised (Löwdin) atomic orbitals, in second variation, and positive where parallel to the atom's spin.", "The dipolar part is summed over the spin density of the run without spin–orbit coupling. It leaves out each atom's field on itself, taking an atom to be all the points that lie nearest to it. With touching spheres as the atoms, it would be +0.018 meV per magnetic atom, in place of +0.016.", "In its projected form, r²SCAN sees the spin density only along the direction that is being tested, so a tilt of the spins away from that direction has no exchange field.", "The finest k-mesh has 7,776 points. The directions' energies are summed on it by tetrahedra, which have no smearing but converge more slowly with the k-mesh. The density, the spin and orbital moments and the elements' shares have a Gaussian smearing of 0.1 eV. The PAW data and the cutoff, of 561 eV, are the defaults of the DFT code."]}, "run_times": {"this_property": ["r²SCAN single point (10 atoms, 288 k-points, spin-polarised): 30 s on 4 vCPUs (Intel Xeon).", "NumPy and SciPy, dipolar sum over the spin density: 7 s on 4 vCPUs (Intel Xeon).", "r²SCAN single point with force-theorem magnetic anisotropy, continued from the converged state, 2 runs (10 atoms, 288 k-points, spin-polarised): 5.2 min (2,304-point k-mesh for the non-self-consistent bands) and 12 min (7,776-point k-mesh for the non-self-consistent bands) on 4 vCPUs (Intel Xeon).", "Together these used 70 vCPU-minutes."]}}